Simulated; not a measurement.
{"formula": "Y11Au4In9", "space_group": "Cmmm", "property": "electric field gradients and quadrupole couplings", "method": {"name": "r²SCAN", "program": "dft", "known_error": "These runs use the DFT code's usual PAW data, as the ground state did."}, "notes": ["The gradients are for atoms at rest. Vzz is the tensor's principal value of largest size. A coupling is the size of eQVzz/h, for the isotope's tabulated quadrupole moment Q (Stone, IAEA, INDC(NDS)-0833, 2021). A site's number counts its element's sites in the structure's order.", "Spin–orbit coupling is left out, which can move the gradients at and beside Au and In. In our tests it moved some heavy elements' by next to nothing, and Bi's in Bi₂Se₃ by over half.", "The gradients are those of the magnetic state, whose order, uneven filling of the orbitals or slight distortion can give a site a gradient or an asymmetry that the structure's symmetry forbids. Where it makes a site's atoms differ, the largest is given. An NQR line leaves out the hyperfine field of that order, which would split it."], "caution": "Some of these results are doubtful; see the notes after them.", "structure": {"cell": {"a": 14.668, "b": 22.12, "c": 3.726}, "sites": [["Y", "2a", 0, 0, 0], ["Y", "4g", 0.3038, 0, 0], ["Y", "4i", 0, 0.1611, 0], ["Y", "4i", 0, 0.3692, 0], ["Y", "8p", 0.2406, 0.1724, 0], ["Au", "8q", 0.1512, 0.3999, 0.5], ["In", "2c", 0.5, 0, 0.5], ["In", "8q", 0.106, 0.2609, 0.5], ["In", "8q", 0.1413, 0.0726, 0.5]], "relaxed_in": "r²SCAN", "starting_structure": "a calculated one from the Alexandria database"}, "values": {"sites": {"Y1": {"Vzz_1e21_V_per_m2": -2.93, "asymmetry": 0.27}, "Y2": {"Vzz_1e21_V_per_m2": 6.77, "asymmetry": 0.9}, "Y3": {"Vzz_1e21_V_per_m2": 0.52, "asymmetry": 0.04}, "Y4": {"Vzz_1e21_V_per_m2": 6.58, "asymmetry": 0.93}, "Y5": {"Vzz_1e21_V_per_m2": 3.39, "asymmetry": 0.65}, "Au": {"Vzz_1e21_V_per_m2": 11.4, "asymmetry": 0.45, "Vzz_axis": "along c", "isotope": "197Au", "quadrupole_coupling_size_MHz": 151, "highest_NQR_line_MHz": 78.2}, "In1": {"Vzz_1e21_V_per_m2": 3.86, "asymmetry": 0.13, "isotope": "115In", "quadrupole_coupling_size_MHz": 72.1, "highest_NQR_line_MHz": 12.0}, "In2": {"Vzz_1e21_V_per_m2": 4.69, "asymmetry": 0.26, "isotope": "115In", "quadrupole_coupling_size_MHz": 87.6, "highest_NQR_line_MHz": 14.5}, "In3": {"Vzz_1e21_V_per_m2": -4.71, "asymmetry": 0.69, "isotope": "115In", "quadrupole_coupling_size_MHz": 87.8, "highest_NQR_line_MHz": 14.1}}}, "ground_state": {"method": "r²SCAN", "program": "dft", "energy_above_hull_meV_per_atom": 0, "magnetic_order": "ferromagnetic", "kind_of_order_is_decided_in_this_method": false}, "notes_on_the_results": {"notes": ["By Löwdin's projections in the DFT code, Au's d orbitals hold 9.53 electrons, and dxy + dx²−y² − (dxz + dyz)/2 − dz² is −0.01, with z along the axis of Vzz. These counts move charge from anions to cations, so they compare only between sites with like neighbours, and to about 0.03 electron. A positive imbalance makes Vzz more positive, but uneven p orbitals, which aren't counted, often outweigh it.", "The gradient at Au is less sure than the known error says. Those of linear gold(I) were 11 to 38% too small, and those of square-planar gold(III) up to 1.9 mm/s off, most of all where the measured one is near zero.", "At Y1, Y2, Y3, Y4, Y5, In1, In2 and In3, a coarser mesh of k-points may change the gradient by up to a quarter, or by 0.04 × 10²¹ V/m² where it is small.", "Where the asymmetry is near 1, Vzz's sign and axis say little.", "The remaining notes are on the crystal's structure and ground state.", "The magnetic order is undecided, since the lowest states are too close to rank with confidence. DFT often gives a metal weak moments that the real one lacks, so this one's may not be real."]}, "run_times": {"this_property": ["r²SCAN single point with electric field gradients (24 atoms, 288 k-points, spin-polarised): 3.9 min on 16 vCPUs (Intel Xeon).", "r²SCAN single point with electric field gradients on a coarser k-mesh as a check (24 atoms, 168 k-points, spin-polarised): 4.0 min on 16 vCPUs (Intel Xeon).", "r²SCAN single point (24 atoms, 168 k-points, spin-polarised): 3.0 min on 16 vCPUs (Intel Xeon).", "Together these used 2.9 vCPU-hours."]}}